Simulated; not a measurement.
{"formula": "FeNi6Pd", "space_group": "P-6m2", "property": "band gap", "method": {"name": "HSE06, without phonons or spin–orbit coupling", "program": "dft", "known_error": "In our tests HSE06 closed several narrow gaps, of up to 0.3 eV, and an optical one of 0.75 eV. A zero can also be false where the real crystal has a lower symmetry."}, "notes": ["The remaining notes are on the crystal's structure and ground state.", "r²SCAN puts the magnetic metals Cr, Fe and Co too low in energy beside many of their compounds, so one that has been made can seem unstable, most of all where that element is among its competing phases.", "r²SCAN can give a metal moments that are too large, or that the real one lacks, and can choose the wrong order."], "values": {"band_gap_eV": 0.0}, "structure": {"cell": {"a": 5.052, "c": 4.098}, "sites": [["Fe", "1a", 0, 0, 0], ["Ni", "3j", 0.5038, 0.4962, 0], ["Ni", "3k", 0.8304, 0.1696, 0.5], ["Pd", "1d", "1/3", "2/3", 0.5]], "relaxed_in": "r²SCAN", "starting_structure": "a calculated one from the Alexandria database"}, "ground_state": {"method": "r²SCAN", "program": "dft", "energy_above_hull_meV_per_atom": 81, "band_gap_eV": 0.0, "magnetic_order": "ferromagnetic"}, "notes_on_the_results": {"notes": ["Neither spin has a gap at the Fermi level in HSE06.", "HSE06's result is from a start with a U on the d or f orbitals (but none in the result), which ends 43 meV per atom below the usual start, with no atom moved."]}, "run_times": {"this_property": ["HSE06 single point with band energies, 2 runs (8 atoms, 189 k-points, bands at 12 k-points, spin-polarised): 90 s to 2.8 min each on 16 vCPUs (Intel Xeon).", "HSE06 single point (8 atoms, 189 k-points, spin-polarised): 44 s on 16 vCPUs (Intel Xeon).", "Together these used 81 vCPU-minutes."]}}